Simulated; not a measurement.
{"formula": "Mg2SiSe4", "space_group": "I-42m", "property": "phonon spectrum", "method": {"name": "harmonic phonons by finite displacements in r²SCAN+rVV10", "program": "The DFT code for the forces and phonopy 4.13 for the interpolation, with our own scripts for the force constants and sums", "known_error": "In our tests of r²SCAN on insulators without moments, the highest optical frequency at Γ, without any longitudinal shift, was typically 1.3% from the measured one (91 crystals) and the entropy at 298 K 1.2% (62), with nine in ten within about 6 and 4%, but one soft polar mode was 30% too low."}, "notes": ["The force constants are from frozen waves at 4 distinct wavevectors, on a superlattice that is at least 12 Å across.", "The LO–TO splitting is from Born charges and ε∞ found by perturbation theory with r²SCAN.", "The optical frequencies at Γ are without the shift of the longitudinal modes.", "The sums over the modes are given whether or not the crystal survives to each temperature, and leave out anharmonicity and thermal expansion.", "An instability between the calculated wavevectors could be missed, as could a weak one to a uniform strain.", "The Debye temperature is that of a Debye spectrum with the same mean frequency, and can lie far from the usual one, which rests on the sound waves.", "The dispersion's lines are in the reciprocal axes of the conventional cell, and run from Γ up to the wave that doubles the primitive cell. A point with * is interpolated, which is least sure for the lowest branches, and can make a real mode imaginary. At ζ = 0 the longitudinal modes have their shift for that direction.", "Wavevectors q are in the reciprocal axes of the conventional cell.", "The remaining notes are on the crystal's structure and ground state.", "The gap in r²SCAN+rVV10 is typically 20 to 30% too narrow, by our tests."], "caution": "The crystal's structure or ground state is in some doubt; see the notes after the results.", "structure": {"cell": {"a": 6.131, "c": 9.887}, "sites": [["Mg", "4d", 0, 0.5, 0.25], ["Si", "2a", 0, 0, 0], ["Se", "8i", 0.2298, 0.2298, 0.1111]], "relaxed_in": "r²SCAN+rVV10", "starting_structure": "a calculated one from the Alexandria database"}, "values": {"has_imaginary_modes": false, "highest_frequency_cm-1": 461, "optical_frequencies_at_gamma_cm-1": [64, 64, 112, 113, 137, 137, 140, 162, 226, 259, 267, 278, 278, 289, 289, 377, 436, 436], "highest_longitudinal_frequency_at_gamma_cm-1": 461, "frequencies_at_zone_boundary_cm-1": {"q = (1/2, 0, 1/2)": [38, 51, 62, 66, 72, 90, 121, 122, 132, 147, 161, 219, 257, 265, 283, 286, 294, 314, 386, 445, 457], "q = (1/2, 1/2, 0)": [41, 58, 61, 64, 73, 90, 95, 119, 136, 142, 188, 215, 264, 269, 281, 284, 293, 310, 396, 445, 452], "q = (0, 0, 1)": [59, 62, 62, 64, 64, 91, 104, 112, 112, 131, 192, 207, 257, 279, 279, 299, 299, 307, 396, 460, 460]}, "dispersion_cm-1": {"(ζ, 0, 0)": {"ζ = 0": [0, 0, 0, 64, 67, 112, 113, 137, 138, 140, 162, 226, 259, 267, 278, 279, 289, 322, 377, 436, 461], "ζ = 1/4*": [25, 34, 45, 60, 72, 107, 115, 120, 136, 141, 168, 223, 258, 263, 280, 286, 288, 320, 380, 439, 459], "ζ = 1/2*": [43, 56, 61, 62, 73, 93, 99, 129, 137, 142, 166, 216, 257, 268, 285, 287, 293, 312, 386, 445, 458], "ζ = 3/4*": [56, 59, 63, 66, 70, 86, 91, 118, 131, 144, 178, 209, 256, 281, 282, 296, 297, 303, 393, 454, 459], "ζ = 1": [59, 62, 62, 64, 64, 91, 104, 112, 112, 131, 192, 207, 257, 279, 279, 299, 299, 307, 396, 460, 460]}, "(ζ, ζ, 0)": {"ζ = 0": [0, 0, 0, 64, 67, 112, 113, 137, 138, 140, 162, 226, 259, 267, 278, 279, 289, 322, 377, 436, 461], "ζ = 1/8*": [22, 25, 32, 63, 69, 108, 113, 129, 133, 143, 167, 225, 259, 263, 280, 282, 289, 321, 379, 439, 459], "ζ = 1/4*": [39, 46, 53, 59, 78, 101, 110, 116, 127, 145, 176, 220, 261, 261, 282, 286, 290, 317, 384, 444, 453], "ζ = 3/8*": [44, 55, 59, 62, 85, 87, 97, 120, 128, 144, 184, 216, 262, 266, 282, 285, 292, 312, 392, 447, 449], "ζ = 1/2": [41, 58, 61, 64, 73, 90, 95, 119, 136, 142, 188, 215, 264, 269, 281, 284, 293, 310, 396, 445, 452]}, "(0, 0, ζ)": {"ζ = 0": [0, 0, 0, 64, 64, 112, 113, 137, 137, 143, 162, 226, 267, 278, 278, 289, 289, 302, 397, 436, 436], "ζ = 1/4*": [22, 22, 31, 65, 65, 104, 112, 132, 132, 142, 168, 223, 266, 280, 280, 290, 290, 303, 397, 440, 440], "ζ = 1/2*": [40, 40, 59, 67, 67, 86, 110, 123, 123, 138, 179, 216, 263, 281, 281, 293, 293, 305, 396, 448, 448], "ζ = 3/4*": [54, 54, 67, 67, 68, 81, 107, 115, 115, 134, 188, 210, 259, 279, 279, 297, 297, 307, 396, 456, 456], "ζ = 1": [59, 62, 62, 64, 64, 91, 104, 112, 112, 131, 192, 207, 257, 279, 279, 299, 299, 307, 396, 460, 460]}}, "density_of_states": {"bin_width_cm-1": 25, "percent_of_modes": [0, 5, 16, 9, 7, 9, 5, 1, 5, 0, 9, 15, 5, 0, 0, 5, 0, 4, 5]}, "mean_frequency_cm-1": 203, "mean_frequency_by_element_cm-1": {"Mg": 245, "Si": 373, "Se": 140}, "debye_temperature_of_the_mean_frequency_K": 390, "widest_gap_cm-1": 55, "branch_groups": [{"branches": 11, "range_cm-1": [0, 192], "kinetic_energy_percent": {"Se": 84, "Mg": 12}}, {"branches": 1, "range_cm-1": [207, 226], "kinetic_energy_percent": {"Se": 90}}, {"branches": 6, "range_cm-1": [256, 322], "kinetic_energy_percent": {"Mg": 76, "Se": 24}}, {"branches": 1, "range_cm-1": [377, 397], "kinetic_energy_percent": {"Si": 80, "Se": 17}}, {"branches": 2, "range_cm-1": [436, 461], "kinetic_energy_percent": {"Si": 83, "Se": 14}}], "zero_point_energy_meV_per_atom": 37.8, "vibrational_free_energy_meV_per_atom": {"50 K": 37, "100 K": 32, "200 K": 13, "298 K": -16, "600 K": -147, "1000 K": -379}, "vibrational_entropy_J_per_K_mol_atoms": {"50 K": 4.8, "100 K": 12.2, "200 K": 24.2, "298 K": 32.8, "600 K": 49.2, "1000 K": 61.8}, "isochoric_heat_capacity_J_per_K_mol_atoms": {"50 K": 7.6, "100 K": 13.9, "200 K": 20.2, "298 K": 22.5, "600 K": 24.3, "1000 K": 24.7}, "isochoric_specific_heat_at_298_K_J_per_g_K": 0.401, "mean_on_site_force_constant_N_per_m": {"Mg": 96, "Si": 258, "Se": 132}, "rms_displacement_along_one_axis_at_298_K_Å": {"Mg": 0.132, "Si": 0.11, "Se": 0.125}, "rms_displacement_along_one_axis_at_0_K_Å": {"Mg": 0.062, "Si": 0.05, "Se": 0.048}, "rms_displacement_by_axis_at_298_K_Å": {"Mg": {"c": 0.148, "perpendicular to c": 0.123}, "Si": {"c": 0.108, "perpendicular to c": 0.112}, "Se": {"c": 0.137, "perpendicular to c": 0.119}}}, "ground_state": {"method": "r²SCAN+rVV10", "program": "dft", "energy_above_hull_meV_per_atom": 53, "magnetic_order": "none"}, "notes_on_the_results": {"notes": ["The zone's boundary is listed only where a wave doubles the cell. The softest mode there has 78% of its kinetic energy on Se and 15% on Mg.", "The remaining notes are on the crystal's structure and ground state.", "The crystal lies 53 meV per atom above another structure of this formula, one from the Materials Project in space group Pnma."]}, "run_times": {"this_property": ["r²SCAN+rVV10 single point, 9 runs (7 atoms, 128 k-points): 16 to 31 s each on 4 vCPUs (Intel Xeon), summing to 4.2 min.", "r²SCAN+rVV10 single point, 21 runs (14 atoms, 64 k-points): 12 to 32 s each on 16 vCPUs (Intel Xeon), summing to 7.2 min.", "r²SCAN DFPT permittivity and Born charges with their ground state (7 atoms, 75 k-points, further k-points of its own for the field's response): 20 s on 4 vCPUs (Intel Xeon).", "phonopy, phonon spectrum and thermal properties from given force constants (7 atoms): 3 s on 4 vCPUs (AMD EPYC).", "phonopy, phonon density of states from given force constants (7 atoms): 3 s on 4 vCPUs (AMD EPYC).", "phonopy, phonon dispersion from given force constants (7 atoms): 2 s on 4 vCPUs (AMD EPYC).", "Together these used 2.2 vCPU-hours."]}}